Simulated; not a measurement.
{"formula": "NaAlVF6", "space_group": "P-31c", "property": "altermagnetism and spin splitting", "method": {"name": "r²SCAN+U (U = 1 eV on V)", "program": "dft", "known_error": "Its classing of a given order agreed with a second analysis for all 137 antiferromagnets in our tests, so it is as sure as the calculated order and structure."}, "notes": ["These values belong to the calculated collinear order, which may well not be the real one, and another order would have others.", "The remaining notes are on the crystal's structure and ground state.", "In our tests on five chlorides and bromides, the gap in r²SCAN with a U was up to 1.5 eV too narrow. We have tested no fluoride, whose gap may be several eV too narrow.", "r²SCAN+U can choose the wrong magnetic order, or give one to a crystal that really has none."], "caution": "The crystal's structure or ground state is in some doubt; see the notes after the results.", "structure": {"cell": {"a": 5.201, "c": 9.402}, "sites": [["Na", "2b", 0, 0, 0], ["Al", "2c", "1/3", "2/3", 0.25], ["V", "2d", "2/3", "1/3", 0.25], ["F", "12i", 0.0393, 0.3811, 0.1426]], "relaxed_in": "r²SCAN+U (U = 1 eV on V)", "starting_structure": "a calculated one from the Alexandria database"}, "values": {"is_altermagnet": false, "largest_spin_moment_within_a_sphere_μB": 2.28}, "ground_state": {"method": "r²SCAN+U", "program": "dft", "energy_above_hull_meV_per_atom": 16, "magnetic_order": "antiferromagnetic", "kind_of_order_is_decided_in_this_method": false}, "notes_on_the_results": {"notes": ["In the calculated order, spins are opposed in 2/3 of the V–V pairs at 5.20 Å and in 2/3 at 5.58 Å. The real crystal's pattern can be another.", "It isn't an altermagnet, since a translation takes one spin's atoms to the other's, which makes the two spins' bands the same at every k-point. None of the orders that were searched is one.", "The remaining notes are on the crystal's structure and ground state.", "The magnetic order is undecided, since the lowest states are too close to rank with confidence.", "The gap depends on the order: in r²SCAN+U and on the same k-points, another state, with a net moment of 3.0 μB per formula unit, has a gap that is 0.14 eV narrower."]}}